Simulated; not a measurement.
{"material": "amorphous Fe₆₁Co₁₆B₁₂Si₁₁", "nominal_atomic_percent": {"B": 12.0, "Co": 16.0, "Fe": 61.0, "Si": 11.0}, "how_its_cells_were_made": "The learned potential PET-OMat-S 1.0 cooled 4 melts of about 100 atoms (starting temperature 2700 to 2800 K) at 73 to 78 K/ps, with its pressure corrected to DFT's, to 45% of their starting temperature, and then to 300 K in a few ps. VASP, in r²SCAN at one k-point, with collinear spin from a ferromagnetic start, then relaxed each glass's atoms and volume at 0 K. So fast a quench leaves more disorder than a real glass has, and the composition may really crystallise or unmix.", "cell": "Number 4 of 4. One cell's values scatter about the glass's.", "atoms_in_the_cell": {"B": 12, "Co": 16, "Fe": 61, "Si": 11}, "structure": {"method": "A learned potential's quench, relaxed in r²SCAN by VASP.", "cubic_cell_side_angstrom": 10.31, "positions_angstrom": {"B": [[7.19, 1.15, 7.74], [5.15, 9.04, 7.58], [6.89, 2.42, 6.51], [2.77, 4.29, 0.87], [1.95, 6.33, 7.85], [8.74, 3.18, 3.06], [1.85, 0.22, 7.68], [1.19, 4.76, 8.21], [5.14, 8.58, 9.25], [4.11, 1.35, 9.45], [0.95, 0.35, 2.62], [3.7, 8.14, 10.1]], "Co": [[0.43, 6.37, 9.24], [2.08, 1.41, 9.48], [2.34, 2.98, 5.2], [5.35, 1.0, 2.52], [9.21, 5.83, 4.82], [3.76, 7.35, 8.07], [10.2, 4.11, 6.45], [5.76, 8.18, 5.81], [8.6, 8.46, 5.3], [8.23, 6.51, 9.0], [5.07, 5.89, 6.31], [3.43, 9.75, 8.77], [8.04, 5.07, 2.7], [7.22, 7.19, 3.8], [10.12, 10.07, 6.87], [3.51, 5.68, 2.16]], "Fe": [[0.59, 9.99, 9.44], [8.11, 0.73, 5.81], [2.96, 5.91, 9.82], [8.49, 0.08, 9.14], [4.45, 7.29, 4.04], [4.73, 9.87, 0.67], [5.91, 8.51, 2.23], [0.61, 8.14, 5.23], [9.87, 10.16, 4.12], [7.67, 2.33, 9.63], [5.75, 5.64, 2.44], [10.16, 6.4, 6.94], [9.59, 0.37, 1.24], [10.3, 4.56, 2.83], [5.63, 0.51, 6.46], [8.32, 8.97, 2.43], [4.82, 4.37, 0.61], [2.39, 10.11, 1.14], [3.37, 7.94, 1.86], [9.39, 4.27, 8.77], [1.23, 2.63, 7.67], [7.43, 9.16, 7.3], [5.9, 0.27, 8.98], [3.65, 5.04, 4.56], [8.13, 1.23, 3.06], [1.03, 2.0, 1.27], [2.99, 4.62, 7.08], [9.32, 5.49, 0.7], [1.25, 6.14, 1.31], [0.21, 2.18, 3.45], [3.37, 2.25, 1.07], [3.47, 1.59, 7.33], [9.53, 8.0, 0.44], [4.55, 3.23, 3.29], [9.09, 3.09, 1.1], [7.21, 4.49, 7.33], [6.31, 1.91, 4.51], [5.29, 6.84, 0.13], [6.2, 7.09, 8.14], [4.6, 9.67, 3.95], [1.02, 3.99, 10.21], [2.74, 6.95, 5.89], [3.32, 3.45, 9.2], [1.49, 8.42, 7.55], [6.78, 3.19, 2.17], [0.69, 8.65, 2.14], [5.55, 2.12, 0.4], [1.74, 0.53, 5.59], [8.82, 2.35, 7.49], [6.44, 4.91, 4.67], [7.07, 4.66, 10.13], [8.32, 3.33, 5.03], [1.72, 8.1, 10.09], [2.16, 3.84, 2.83], [5.61, 2.69, 8.3], [7.12, 8.64, 10.03], [4.95, 3.34, 6.03], [2.66, 1.35, 3.15], [3.5, 9.38, 6.23], [2.32, 9.21, 3.76], [1.79, 6.73, 3.56]], "Si": [[6.9, 9.7, 4.28], [10.07, 1.93, 9.51], [1.21, 5.0, 4.92], [5.03, 5.07, 8.57], [7.47, 6.89, 1.25], [9.49, 8.34, 8.35], [7.12, 0.4, 0.95], [9.59, 6.95, 2.87], [7.56, 6.64, 6.27], [10.2, 1.9, 5.69], [3.99, 1.37, 5.0]]}}, "density": {"method": "The volume that VASP's r²SCAN gave after the learned potential's quench.", "known_error": "Against 31 measured amorphous metals it was 3% high on average, and its root-mean-square error in a change was 9%.", "g_per_cm3": 7.26}}